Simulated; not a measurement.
{"formula": "BaTeO3", "space_group": "P2_1/c", "property": "spin–orbit splittings at the band edges", "method": {"name": "r²SCAN with spin–orbit coupling", "program": "dft", "known_error": "In our tests on 11 semiconductors with no atom heavier than tellurium, r²SCAN's split-off energies were typically 5% under the measured ones (in Carrier and Wei, arXiv:cond-mat/0403409), while its gaps are usually too narrow, and its spin splittings have had only one test against measurement (Sakano et al., arXiv:1205.3005)."}, "notes": ["The bands, and so the gap, were made self-consistent with spin–orbit coupling, with no atom moved.", "The crystal has an inversion, which with time reversal keeps every level twofold, so no band's spins are split.", "Coordinates of k are in the reciprocal axes of the conventional cell.", "The remaining notes are on the crystal's structure and ground state.", "The gap in r²SCAN+rVV10 is typically 20 to 30% too narrow, by our tests."], "caution": "The crystal's structure or ground state is in some doubt; see the notes after the results.", "structure": {"cell": {"a": 6.072, "b": 6.828, "c": 8.601, "beta": 93.73}, "sites": [["Ba", "4e", 0.1256, 0.2259, 0.1709], ["Te", "4e", 0.3698, 0.7081, 0.0793], ["O", "4e", 0.1054, 0.6513, 0.595], ["O", "4e", 0.3577, -0.074, 0.7693], ["O", "4e", 0.2469, 0.5096, 0.9485]], "relaxed_in": "r²SCAN+rVV10", "starting_structure": "a calculated one from the Alexandria database"}, "values": {"r²SCAN_gap_without_the_coupling_eV": 4.25, "r²SCAN_gap_with_the_coupling_eV": 4.23, "valence_top_at": "Γ", "conduction_bottom_at": "near k = (0, 0.12, 0.17)", "valence_spin_splitting_meV": 0, "valence_spin_splitting_coefficient_α_eV_Å": 0, "conduction_spin_splitting_meV": 0, "conduction_spin_splitting_coefficient_α_eV_Å": 0}, "measured": ["Measured: band gap 4.2 eV (powder, diffuse reflectance)."], "ground_state": {"method": "r²SCAN+rVV10", "program": "dft", "energy_above_hull_meV_per_atom": 34, "magnetic_order": "none"}, "notes_on_the_results": {"notes": ["Without the coupling, neither edge is a threefold level that lies clear of the other bands, so no split-off energy is given.", "The remaining notes are on the crystal's structure and ground state.", "The crystal's relaxation moved far from the starting structure.", "The crystal's strongest bonds, judged by their lengths, formed layers before its relaxation, and now form a three-dimensional network.", "The crystal lies 34 meV per atom above another structure of this formula, a measured one (COD 1524714) in space group P2_1/m."]}, "run_times": {"this_property": ["r²SCAN single point (20 atoms, 36 k-points): 14 s on 4 vCPUs (Intel Xeon).", "r²SCAN single point (20 atoms, 120 k-points): 7 s on 16 vCPUs (AMD EPYC).", "r²SCAN single point with band energies, 2 runs (20 atoms, 36 k-points): 8 s (bands at 24 k-points) and 14 s (bands at 74 k-points) on 16 vCPUs (AMD EPYC).", "r²SCAN single point with band energies (20 atoms, 36 k-points, bands at 15 k-points): 28 s on 4 vCPUs (Intel Xeon).", "r²SCAN+SOC single point with band energies (20 atoms, 36 k-points, with a search for the band edges over many further k-points): 26 s on 16 vCPUs (AMD EPYC).", "Together these used 17 vCPU-minutes."]}}